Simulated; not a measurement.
{"formula": "As2Se3", "space_group": "Pnma", "property": "effective masses", "method": {"name": "r²SCAN+rVV10 without spin–orbit coupling or phonons, as the bare bands' conductivity masses, averaged over each edge's carriers at 300 K", "program": "The DFT code and BoltzTraP2 26.3.1", "known_error": "In our tests against HSE06 with spin–orbit coupling, r²SCAN's mean masses were 8% off for the electrons of 12 semiconductors and 13% off for the holes of nine, which were mostly too light."}, "notes": ["A carrier's mass is the harmonic mean over directions.", "The distance to the next band is the least at one k-point, among the states within 0.1 eV of the edge.", "Coordinates of k are in the reciprocal axes of the conventional cell."], "caution": "The crystal's structure or ground state is in some doubt; see the notes after the results.", "values": {"electron_mass_mₑ": 0.3, "electron_masses_by_direction_mₑ": {"along b": 0.12, "along c": 0.76, "along a": 4.1}, "electron_density_of_states_mass_mₑ": 1.3, "effective_density_of_conduction_states_at_300_K_per_cm3": 3.5e+19, "conduction_bottom_at": "zone-boundary point k = (0.5, 0, 0.5)", "distance_to_the_next_conduction_band_eV": 0.0, "hole_mass_mₑ": 1.7, "hole_masses_by_direction_mₑ": {"along b": 0.79, "along c": 2.5, "along a": 11}, "hole_density_of_states_mass_mₑ": 5.4, "effective_density_of_valence_states_at_300_K_per_cm3": 3.2e+20, "valence_top_at": "near k = (0, 0.13, 0.03)", "distance_to_the_next_valence_band_eV": 0.0}, "measured": ["Measured on As2Se3 (phase not stated): electron mass 0.36 m_e."], "structure": {"cell": {"a": 11.735, "b": 3.711, "c": 11.447}, "sites": [["As", "4c", 0.0521, 0.25, 0.1738], ["As", "4c", 0.3696, 0.25, 0.9599], ["Se", "4c", 0.0564, 0.25, 0.6239], ["Se", "4c", 0.2081, 0.25, 0.313], ["Se", "4c", 0.3675, 0.25, 0.5557]], "relaxed_in": "r²SCAN+rVV10", "starting_structure": "a calculated one from the Open Quantum Materials Database"}, "ground_state": {"method": "r²SCAN+rVV10", "program": "dft", "energy_above_hull_meV_per_atom": 34, "magnetic_order": "none"}, "notes_on_the_results": {"notes": ["Two bands meet at the conduction bottom.", "The remaining notes are on the crystal's structure and ground state.", "The crystal lies 34 meV per atom above another structure of this formula, a measured one (COD 9011471) in space group P2_1/c, whose strongest bonds, judged by their lengths, form layers.", "At its size, the gap in r²SCAN+rVV10 is typically 20 to 40% too narrow, by our tests, and can be under half the real one."]}, "run_times": {"this_property": ["r²SCAN+rVV10 single point with band energies, 6 runs (20 atoms, 48 k-points): from 11 s (bands at 28 k-points) to 75 s (bands at 320 k-points) on 16 vCPUs (AMD EPYC), summing to 4.1 min.", "r²SCAN+rVV10 single point with band energies (20 atoms, 48 k-points, bands at 2 k-points): 25 s on 4 vCPUs (AMD EPYC).", "BoltzTraP2, band interpolation and Boltzmann transport (20 atoms, 11 bands, 602 irreducible k-points): 15 s on 4 vCPUs (AMD EPYC).", "Together these used 68 vCPU-minutes."]}}